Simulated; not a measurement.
{"compound": "Mn(C7H11)(PMe3)(CO)2", "formula": "C12H20MnO2P", "g_per_mol": 282.2, "ligands_with_charges_guessed_from_their_bond_lengths": {"C7H11": "C=C(C)[CH-]C(=C)C, bound by 5 C", "PMe3": "CP(C)C, bound by 1 P", "CO": "[C-]#[O+], bound by 1 C"}, "crystal": "The start is a measured structure (at 173 K, de la Cruz Cruz et al., 2014, doi:10.1021/om401017t; COD 4082507). As it's used here, it's in Pnma and is made of molecules, with 4 C12H20MnO2P in a primitive cell.", "method": "Plane-wave PAW DFT in VASP 6.6.1, at 520 eV, without spin–orbit coupling. rev-vdW-DF2 relaxed the crystal, with its cell and in its starting symmetry unless a mode at Γ proved clearly unstable, and the free molecule. r²SCAN-D4, r²SCAN+rVV10 and, in all but the dearest crystals, PBE0-D4 are single points on those structures. The compound is taken to stay this crystal and to evaporate whole: melting, other crystal forms, the loss of a ligand and decomposition weren't calculated, so a value doesn't show that it can be sublimed. Each molecule is in a cube that keeps it over 9 Å from its images, with a dipole correction. The crystal's k-mesh is 2×2×2 for its energies, in a primitive cell of 8.7×11.3×12.9 Å, and repeats over at least 10.5 Å for its relaxation. PBE0's exact exchange is cut off at 7 Å in both phases. No larger or smaller molecule was tried in the vapour. Every method shares rev-vdW-DF2's harmonic vibrations. The crystal has no thermal expansion or disorder, which overstates the entropy of sublimation and the pressure. The gas is ideal, with one conformer and any mirror image. Above its melting point the real pressure is the liquid's, which is lower. The vibrations come from finite differences, of 0.007 Å in the gas and 0.007 Å in the crystal, in a cell of 288 atoms at one k-point, with Phonopy and no dipole–dipole correction. Imaginary modes count as real, and none as under 8 cm⁻¹. By our own approximation, each group that can turn has a weak further spring, so that its entropy tends to a free rotor's and doesn't grow without limit.", "known_errors": ["In a check against measurements, rev-vdW-DF2 met our marks for enthalpies and temperatures, but missed our mark for changes between like compounds. They're mostly halides, carbonyls, cyclopentadienyls and β-diketonates, with no amide or alkoxide. Some vibrations, single points and gases' shapes were redone after its first scores.", "On 69 measured crystals the enthalpy's mean error was 13% in rev-vdW-DF2, 13% in r²SCAN-D4, 19% in r²SCAN+rVV10 and 11% in PBE0-D4, with biases of +8%, +3%, +17% and +3%. Part of that is the measurements', as two of one compound differ by 13% on average, in the 39 that have several. In rev-vdW-DF2 the change between 92 like pairs was off by 14 kJ/mol (81% of its mean size), with the right sign in 40 of the 53 changes of 10 kJ/mol or more.", "On 29, the kelvins at which a measured pressure is reached were off by 8%, 12%, 8% and 12%, in that order of methods, and the pressures by a mean 1.0, 1.6, 1.0 and 1.7 powers of ten. For the 16 metal-organics, hypothetical packings included, log10 of the calculated pressure over the measured one averaged +1.2, +1.9, +0.1 and +2.4, and 9 M(acac)3's entropies of sublimation were 12 to 20% too high, which r²SCAN+rVV10's high enthalpies offset.", "Hypothetical packings were off by 24% in 25 enthalpies and 15% in 6 temperatures, in rev-vdW-DF2. The worst temperature, ZrBr4's, was off by -44%.", "A second DFT program, our DFT code, repeated 44 early crystals' static energies on the same structures. It differed by a mean 1.5% in r²SCAN+rVV10, but was always lower in rev-vdW-DF2: by 4 to 7% for compounds with carbon, and by up to 18% for halides.", "In small crystals, 680 eV (six tested) or finer grids (five) moved the static energies by 0.6% at most. Another 3 Å on the least vacuum and the mesh's least repeat (eleven) moved them by up to 0.3%, or 2% in SbI3. A larger cell for the vibrations moved six crystals' entropies by up to 1.6%, and their lowest optical modes by up to 7%, but in 39 whose first cell had forces of over 0.04 eV/Å it moved the entropy by up to 6%, and in 17 of those a low mode by 10 to 58%. ", "For a random 30 early molecules of over 35 atoms, a longer search of the gas's shapes, from another seed, gained at most 0.6 kJ/mol (0.3% of the static energy). "], "spin": {"net_unpaired_electrons": "0", "about": "No other spin of the crystal's own molecule was calculated."}, "sublimation": [{"change": "Mn(C7H11)(PMe3)(CO)2, crystal → Mn(C7H11)(PMe3)(CO)2, gas", "static_energy_kJ_per_mol": {"rev-vdW-DF2": 112.7, "r²SCAN-D4": 102.9, "r²SCAN+rVV10": 118.2, "PBE0-D4": 95.3, "range": "22.9 kJ/mol, 21% of their mean size"}, "enthalpy_at_298_K_kJ_per_mol": {"rev-vdW-DF2": 106.5, "r²SCAN-D4": 96.8, "r²SCAN+rVV10": 112.1, "PBE0-D4": 89.1, "range": "23.0 kJ/mol, 23% of their mean size"}, "entropy_at_298_K_and_1_bar_J_per_mol_K": 229, "zero_point_change_kJ_per_mol": -4.6}], "vapour_pressure_over_the_crystal": {"°C": [25, 50, 100, 150], "log10_Pa": {"r²SCAN-D4": [0.0, 1.3, 3.4, 5.0], "r²SCAN+rVV10": [-2.7, -1.2, 1.2, 3.1], "PBE0-D4": [1.3, 2.5, 4.5, 5.9]}, "K_at_which_it_is_133_Pa_(1_Torr)": {"rev-vdW-DF2": 376, "r²SCAN-D4": 341, "r²SCAN+rVV10": 396, "PBE0-D4": 314, "range": "82 K, 23% of their mean size"}}, "parts_of_the_first_static_energy_kJ_per_mol": {"parting_the_rigid_molecules_in_rev-vdW-DF2": 115.5, "their_relaxing_in_the_gas_in_rev-vdW-DF2": -2.8, "the_D4_term_of_r²SCAN-D4": 65.1, "the_D4_term_of_PBE0-D4": 105.9}, "in_rev-vdW-DF2": {"mean_bonds_Å": {"measured": {"Mn–C": 2.059, "Mn–P": 2.229}, "relaxed_crystal": {"Mn–C": 2.048, "Mn–P": 2.221}, "gas": {"Mn–C": 2.047, "Mn–P": 2.215}}, "crystal": {"density_g_per_cm3": 1.467, "short_contacts_between_molecules_Å": {"O···H": 2.56, "C···H": 2.86, "H···H": 2.35}, "lowest_optical_modes_at_Γ_cm-1": "40 44 45 47 49 51 53 56 59 60 61 62", "space_group": "Pnma", "hall_symbol": "-P 2ac 2n", "cell_Å_and_degrees": [11.322, 12.909, 8.741, 90.0, 90.0, 90.0], "fractional_sites": "Mn 0.9031 0.2500 0.9059; P 0.8156 0.2500 0.1333; O 0.0904 0.3980 0.9919; C 0.0129 0.3418 0.9562; C 0.9176 0.4426 0.6658; C 0.6536 0.2500 0.1420; C 0.8475 0.3606 0.2581; C 0.7660 0.3599 0.8387; C 0.8851 0.2500 0.6614; C 0.8512 0.3486 0.7209; H 0.9232 0.5011 0.7572; H 0.8691 0.4775 0.5689; H 0.0076 0.4239 0.6269; H 0.6256 0.2500 0.2627; H 0.6183 0.3194 0.0852; H 0.8266 0.4331 0.1974; H 0.9421 0.3615 0.2860; H 0.7954 0.3561 0.3644; H 0.6819 0.3193 0.8337; H 0.7617 0.4368 0.8913; H 0.9561 0.2500 0.5763"}, "gas": {"Mn(C7H11)(PMe3)(CO)2": {"search": "The learned potential OrbMol-v2 relaxed 32 shaken starts, with any groups turned, and no other isomer tried. DFT relaxed the shape that it has in the crystal's start, and the potential's lowest. They ended within 0.3 kJ/mol.", "ligand_atoms_at_bonding_distance": "Mn has 7 C and 1 P", "dipole_D": 3.87, "symmetry_within_0.3_Å": {"symmetry_number": 1}, "lowest_modes_cm-1": "10i 61 87 88 106 114 125 169 181 188 191 193", "structure_Å": "Mn 0.186 -0.168 0.178; P -1.289 0.958 -1.032; O -1.411 0.033 2.649; O -1.244 -2.729 -0.124; C -0.758 -0.024 1.673; C -0.656 -1.716 -0.025; C 1.929 0.905 2.720; C 2.141 -2.594 -0.793; C -0.685 2.205 -2.238; C -2.512 1.956 -0.096; C -2.391 -0.044 -2.104; C 1.299 1.699 0.398; C 1.421 -0.309 -1.618; C 2.203 -0.606 0.737; C 1.841 0.683 1.229; C 1.949 -1.112 -0.573; H 1.154 1.608 3.060; H 2.908 1.352 2.962; H 1.825 -0.030 3.289; H 1.432 -2.975 -1.541; H 3.158 -2.774 -1.180; H 2.015 -3.173 0.133; H -1.537 2.673 -2.755; H -0.111 2.985 -1.720; H -0.035 1.727 -2.983; H -1.983 2.697 0.520; H -3.083 1.301 0.577; H -3.207 2.476 -0.774; H -1.782 -0.624 -2.813; H -2.959 -0.755 -1.486; H -3.093 0.594 -2.664; H 1.738 1.944 -0.566; H 0.877 2.562 0.924; H 1.815 0.680 -1.834; H 1.084 -0.855 -2.506; H 2.537 -1.334 1.482"}}}, "doubts": ["Some of these results are doubtful; see the notes after them."], "notes_on_the_results": {"doubts": ["Free Mn(C7H11)(PMe3)(CO)2 has 1 mode under 15 cm⁻¹ in size. Unless it's only a group's turning, such a mode swings too far in the harmonic model, and each may overstate the pressure two to four times."]}, "run_times": ["r²SCAN single point on a molecule, to choose its spin, in VASP (36 atoms): 64 s on 16 vCPUs (AMD EPYC).", "rev-vdW-DF2 relaxation of a crystal and its cell in VASP (144 atoms): 952 s on 16 vCPUs (Intel Xeon).", "rev-vdW-DF2 force constants of a crystal by finite differences in VASP, 6 runs (288 atoms): 4,216 to 5,812 s each on 32 vCPUs (AMD EPYC, Intel Xeon).", "phonons and free energies from the force constants, in Phonopy (144 atoms): 5 s on 4 vCPUs (AMD EPYC).", "single points on a crystal, up to r²SCAN+rVV10, in VASP (144 atoms): 460 s on 16 vCPUs (AMD EPYC).", "single points on a crystal, up to PBE0, in VASP (144 atoms): 5,135 s on 16 vCPUs (Intel Xeon).", "rev-vdW-DF2 single point on a molecule in its crystal's shape, in VASP (36 atoms): 104 s on 16 vCPUs (AMD EPYC).", "a search of a molecule's shapes, with the learned potential OrbMol-v2 (36 atoms): 159 s on 8 vCPUs (AMD EPYC).", "rev-vdW-DF2 relaxation of a molecule in VASP, 2 runs (36 atoms): 1,284 to 1,350 s each on 16 vCPUs (AMD EPYC).", "rev-vdW-DF2 force constants of a molecule by finite differences in VASP, 3 runs (36 atoms): 1,580 to 2,408 s each on 16 vCPUs (AMD EPYC).", "single points on a molecule, up to r²SCAN+rVV10, in VASP (36 atoms): 352 s on 16 vCPUs (AMD EPYC).", "single points on a molecule, up to PBE0, in VASP (36 atoms): 219 s on 16 vCPUs (AMD EPYC)."]}